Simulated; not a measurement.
{"formula": "KBePO4", "space_group": "Pna2_1", "property": "phonon spectrum", "method": {"name": "harmonic phonons by finite displacements in r²SCAN", "program": "The DFT code for the forces and phonopy 4.13 for the interpolation, with our own scripts for the force constants and sums", "known_error": "In our tests of r²SCAN on insulators without moments, the highest optical frequency at Γ, without any longitudinal shift, was typically 1.3% from the measured one (91 crystals) and the entropy at 298 K 1.2% (62), with nine in ten within about 6 and 4%, but one soft polar mode was 30% too low."}, "notes": ["The force constants are from frozen waves at 8 distinct wavevectors, on a superlattice that is at least 9 Å across.", "The LO–TO splitting is from Born charges and ε∞ found by perturbation theory with r²SCAN.", "The optical frequencies at Γ are without the shift of the longitudinal modes.", "On a superlattice under 10 Å across the displacements may be off by 5% or more, since it has few of the long waves on which they rest.", "The sums over the modes are given whether or not the crystal survives to each temperature, and leave out anharmonicity and thermal expansion.", "An instability between the calculated wavevectors could be missed, as could a weak one to a uniform strain.", "The Debye temperature is that of a Debye spectrum with the same mean frequency, and can lie far from the usual one, which rests on the sound waves.", "The dispersion's lines are in the reciprocal axes of the conventional cell, and run from Γ up to the wave that doubles the primitive cell. A point with * is interpolated, which is least sure for the lowest branches, and can make a real mode imaginary. At ζ = 0 the longitudinal modes have their shift for that direction. On a superlattice under 10 Å across, a low mode with * can be off by half or more, as one was in our test of HfVGe.", "Wavevectors q are in the reciprocal axes of the conventional cell.", "The remaining notes are on the crystal's structure and ground state.", "The gap in r²SCAN is typically 20 to 30% too narrow, by our tests."], "values": {"has_imaginary_modes": false, "highest_frequency_cm-1": 1257, "optical_frequencies_at_gamma_cm-1": [28, 52, 82, 85, 96, 101, 106, 109, 118, 118, 125, 127, 134, 139, 143, 147, 155, 156, 178, 193, 200, 201, 227, 235, 236, 258, 263, 273, 283, 304, 309, 318, 321, 391, 409, 416, 424, 431, 435, 463, 472, 473, 484, 501, 511, 514, 536, 542, 552, 553, 562, 626, 635, 686, 698, 715, 716, 730, 744, 749, 753, 756, 766, 786, 804, 1013, 1020, 1025, 1029, 1030, 1031, 1047, 1049, 1071, 1076, 1099, 1118, 1128, 1191, 1197, 1213], "highest_longitudinal_frequency_at_gamma_cm-1": 1257, "frequencies_at_zone_boundary_cm-1": {"q = (1/2, 0, 0)": [54, 54, 55, 55, 75, 75, 85, 85, 102, 102, 109, 109, 125, 125, 136, 136, 139, 139, 151, 151, 160, 160, 187, 187, 211, 211, 248, 248, 255, 255, 282, 282, 305, 305, 321, 321, 400, 400, 417, 417, 436, 436, 466, 466, 482, 482, 510, 510, 535, 535, 540, 540, 558, 558, 641, 641, 711, 711, 722, 722, 739, 739, 754, 754, 761, 761, 792, 792, 1017, 1017, 1026, 1026, 1032, 1032, 1052, 1052, 1075, 1075, 1106, 1106, 1175, 1175, 1241, 1241], "q = (0, 1/2, 0)": [55, 55, 76, 76, 79, 79, 92, 92, 110, 110, 120, 120, 131, 131, 136, 136, 144, 144, 155, 155, 166, 166, 174, 174, 199, 199, 239, 239, 257, 257, 277, 277, 293, 293, 321, 321, 408, 408, 416, 416, 435, 435, 473, 473, 475, 475, 520, 520, 525, 525, 537, 537, 580, 580, 632, 632, 690, 690, 728, 728, 740, 740, 753, 753, 766, 766, 798, 798, 1025, 1025, 1027, 1027, 1034, 1034, 1044, 1044, 1083, 1083, 1127, 1127, 1178, 1178, 1209, 1209], "q = (1/2, 1/2, 0)": [63, 63, 67, 67, 90, 90, 93, 93, 107, 107, 118, 118, 129, 129, 135, 135, 146, 146, 148, 148, 170, 170, 188, 188, 192, 192, 236, 236, 246, 246, 275, 275, 298, 298, 321, 321, 412, 412, 415, 415, 437, 437, 467, 467, 476, 476, 519, 519, 526, 526, 543, 543, 566, 566, 640, 640, 706, 706, 733, 733, 734, 734, 756, 756, 762, 762, 788, 788, 1026, 1026, 1027, 1027, 1038, 1038, 1038, 1038, 1082, 1082, 1105, 1105, 1172, 1172, 1236, 1236], "q = (0, 1/2, 1/2)": [76, 76, 85, 85, 91, 91, 98, 98, 117, 117, 126, 126, 129, 129, 139, 139, 153, 153, 177, 177, 192, 192, 200, 200, 229, 229, 238, 238, 279, 279, 281, 281, 311, 311, 321, 321, 398, 398, 412, 412, 448, 448, 453, 453, 494, 494, 499, 499, 518, 518, 526, 526, 546, 546, 605, 605, 692, 692, 729, 729, 749, 749, 757, 757, 781, 781, 790, 790, 1017, 1017, 1033, 1033, 1056, 1056, 1068, 1068, 1093, 1093, 1114, 1114, 1166, 1166, 1194, 1194], "q = (1/2, 1/2, 1/2)": [81, 81, 85, 85, 92, 92, 95, 95, 122, 122, 125, 125, 132, 132, 134, 134, 154, 154, 165, 165, 199, 199, 204, 204, 220, 220, 229, 229, 286, 286, 293, 293, 310, 310, 310, 310, 401, 401, 413, 413, 446, 446, 455, 455, 490, 490, 505, 505, 510, 510, 520, 520, 579, 579, 582, 582, 716, 716, 718, 718, 749, 749, 754, 754, 780, 780, 788, 788, 1016, 1016, 1034, 1034, 1055, 1055, 1066, 1066, 1094, 1094, 1104, 1104, 1184, 1184, 1189, 1189], "q = (0, 0, 1/2)": [83, 83, 91, 91, 95, 95, 110, 110, 127, 127, 133, 133, 135, 135, 138, 138, 169, 169, 182, 182, 197, 197, 200, 200, 217, 217, 227, 227, 262, 262, 276, 276, 311, 311, 311, 311, 405, 405, 406, 406, 438, 438, 458, 458, 494, 494, 499, 499, 519, 519, 526, 526, 573, 573, 600, 600, 692, 692, 714, 714, 749, 749, 755, 755, 786, 786, 792, 792, 1025, 1025, 1025, 1025, 1059, 1059, 1074, 1074, 1101, 1101, 1104, 1104, 1164, 1164, 1193, 1193], "q = (1/2, 0, 1/2)": [89, 89, 89, 89, 96, 96, 96, 96, 126, 126, 126, 126, 138, 138, 138, 138, 175, 175, 175, 175, 203, 203, 203, 203, 234, 234, 234, 234, 252, 252, 252, 252, 315, 315, 315, 315, 405, 405, 405, 405, 449, 449, 449, 449, 498, 498, 498, 498, 522, 522, 522, 522, 588, 588, 588, 588, 709, 709, 709, 709, 749, 749, 749, 749, 787, 787, 787, 787, 1025, 1025, 1025, 1025, 1066, 1066, 1066, 1066, 1097, 1097, 1097, 1097, 1185, 1185, 1185, 1185]}, "dispersion_cm-1": {"(ζ, 0, 0)": {"ζ = 0": [0, 0, 0, 28, 52, 82, 85, 96, 101, 106, 118, 118, 119, 125, 131, 134, 139, 143, 147, 155, 163, 189, 193, 199, 201, 227, 235, 236, 258, 263, 273, 283, 304, 309, 318, 321, 391, 409, 416, 424, 431, 435, 468, 472, 473, 484, 502, 511, 531, 536, 542, 552, 553, 562, 626, 641, 698, 715, 716, 730, 735, 749, 753, 753, 756, 768, 786, 804, 1013, 1020, 1025, 1029, 1030, 1032, 1047, 1055, 1071, 1076, 1118, 1128, 1142, 1191, 1213, 1257], "ζ = 1/4*": [33, 38, 41, 47, 53, 80, 86, 94, 97, 104, 115, 115, 123, 125, 132, 134, 141, 142, 144, 159, 160, 174, 190, 202, 204, 209, 239, 251, 255, 259, 276, 283, 303, 308, 319, 322, 393, 410, 412, 421, 435, 435, 466, 468, 479, 483, 506, 511, 531, 537, 542, 545, 555, 561, 634, 641, 701, 715, 717, 733, 733, 745, 752, 754, 756, 766, 787, 800, 1014, 1019, 1025, 1028, 1031, 1032, 1049, 1054, 1072, 1076, 1112, 1114, 1158, 1186, 1223, 1253], "ζ = 1/2": [54, 54, 55, 55, 75, 75, 85, 85, 102, 102, 109, 109, 125, 125, 136, 136, 139, 139, 151, 151, 160, 160, 187, 187, 211, 211, 248, 248, 255, 255, 282, 282, 305, 305, 321, 321, 400, 400, 417, 417, 436, 436, 466, 466, 482, 482, 510, 510, 535, 535, 540, 540, 558, 558, 641, 641, 711, 711, 722, 722, 739, 739, 754, 754, 761, 761, 792, 792, 1017, 1017, 1026, 1026, 1032, 1032, 1052, 1052, 1075, 1075, 1106, 1106, 1175, 1175, 1241, 1241]}, "(0, ζ, 0)": {"ζ = 0": [0, 0, 0, 28, 52, 85, 87, 96, 101, 109, 113, 118, 118, 127, 129, 134, 143, 147, 153, 156, 160, 178, 194, 199, 202, 227, 235, 236, 258, 263, 273, 283, 304, 309, 318, 321, 391, 409, 416, 424, 431, 435, 463, 472, 481, 484, 501, 511, 514, 538, 542, 552, 553, 600, 626, 635, 686, 699, 715, 730, 735, 744, 749, 753, 766, 784, 786, 804, 1013, 1025, 1027, 1030, 1031, 1040, 1047, 1049, 1071, 1099, 1118, 1128, 1174, 1191, 1197, 1214], "ζ = 1/4*": [38, 41, 43, 60, 78, 86, 91, 96, 98, 110, 112, 114, 119, 127, 134, 135, 144, 149, 153, 156, 159, 175, 178, 189, 210, 218, 232, 246, 253, 259, 266, 278, 300, 309, 309, 328, 397, 410, 420, 421, 428, 437, 468, 470, 479, 481, 508, 515, 521, 532, 537, 549, 562, 595, 628, 634, 687, 696, 720, 731, 737, 743, 750, 752, 764, 775, 792, 802, 1017, 1025, 1028, 1029, 1030, 1041, 1043, 1048, 1075, 1092, 1123, 1128, 1175, 1184, 1203, 1212], "ζ = 1/2": [55, 55, 76, 76, 79, 79, 92, 92, 110, 110, 120, 120, 131, 131, 136, 136, 144, 144, 155, 155, 166, 166, 174, 174, 199, 199, 239, 239, 257, 257, 277, 277, 293, 293, 321, 321, 408, 408, 416, 416, 435, 435, 473, 473, 475, 475, 520, 520, 525, 525, 537, 537, 580, 580, 632, 632, 690, 690, 728, 728, 740, 740, 753, 753, 766, 766, 798, 798, 1025, 1025, 1027, 1027, 1034, 1034, 1044, 1044, 1083, 1083, 1127, 1127, 1178, 1178, 1209, 1209]}, "(0, 0, ζ)": {"ζ = 0": [0, 0, 0, 28, 52, 82, 85, 101, 103, 106, 109, 118, 120, 125, 127, 134, 139, 143, 155, 156, 167, 178, 193, 201, 201, 227, 235, 236, 260, 263, 273, 283, 304, 309, 318, 321, 391, 410, 416, 424, 431, 438, 463, 472, 473, 484, 501, 511, 514, 536, 552, 553, 562, 584, 626, 635, 686, 698, 716, 722, 730, 744, 753, 756, 766, 778, 804, 808, 1014, 1020, 1029, 1030, 1031, 1047, 1049, 1067, 1076, 1099, 1118, 1126, 1142, 1191, 1197, 1213], "ζ = 1/4*": [58, 64, 65, 86, 88, 96, 96, 102, 113, 117, 123, 123, 129, 131, 134, 139, 145, 161, 162, 167, 177, 201, 205, 208, 218, 228, 229, 229, 243, 263, 278, 289, 294, 302, 306, 308, 402, 404, 407, 415, 443, 446, 453, 466, 480, 491, 496, 507, 525, 530, 534, 546, 575, 579, 606, 613, 693, 693, 705, 726, 732, 742, 763, 766, 768, 781, 794, 803, 1017, 1018, 1033, 1033, 1046, 1053, 1060, 1071, 1085, 1094, 1112, 1120, 1148, 1185, 1189, 1205], "ζ = 1/2": [83, 83, 91, 91, 95, 95, 110, 110, 127, 127, 133, 133, 135, 135, 138, 138, 169, 169, 182, 182, 197, 197, 200, 200, 217, 217, 227, 227, 262, 262, 276, 276, 311, 311, 311, 311, 405, 405, 406, 406, 438, 438, 458, 458, 494, 494, 499, 499, 519, 519, 526, 526, 573, 573, 600, 600, 692, 692, 714, 714, 749, 749, 755, 755, 786, 786, 792, 792, 1025, 1025, 1025, 1025, 1059, 1059, 1074, 1074, 1101, 1101, 1104, 1104, 1164, 1164, 1193, 1193]}}, "density_of_states": {"bin_width_cm-1": 100, "percent_of_modes": [9, 19, 11, 5, 12, 10, 3, 13, 0, 0, 12, 6, 2]}, "mean_frequency_cm-1": 507, "mean_frequency_by_element_cm-1": {"K": 121, "Be": 665, "P": 662, "O": 526}, "debye_temperature_of_the_mean_frequency_K": 973, "widest_gap_cm-1": 205, "branch_groups": [{"branches": 36, "range_cm-1": [0, 328], "kinetic_energy_percent": {"O": 54, "K": 33, "P": 11}}, {"branches": 20, "range_cm-1": [391, 642], "kinetic_energy_percent": {"O": 73, "Be": 14, "P": 13}}, {"branches": 12, "range_cm-1": [685, 808], "kinetic_energy_percent": {"Be": 66, "O": 26}}, {"branches": 12, "range_cm-1": [1013, 1128], "kinetic_energy_percent": {"O": 68, "P": 28}}, {"branches": 4, "range_cm-1": [1142, 1257], "kinetic_energy_percent": {"O": 67, "P": 32}}], "zero_point_energy_meV_per_atom": 94.4, "vibrational_free_energy_meV_per_atom": {"50 K": 94, "100 K": 93, "200 K": 84, "298 K": 70, "600 K": -4, "1000 K": -153}, "vibrational_entropy_J_per_K_mol_atoms": {"50 K": 1.3, "100 K": 4.7, "200 K": 11.2, "298 K": 16.7, "600 K": 29.8, "1000 K": 41.3}, "isochoric_heat_capacity_J_per_K_mol_atoms": {"50 K": 2.9, "100 K": 6.9, "200 K": 12.1, "298 K": 15.8, "600 K": 21.3, "1000 K": 23.4}, "isochoric_specific_heat_at_298_K_J_per_g_K": 0.772, "mean_on_site_force_constant_N_per_m": {"K": 38, "Be": 253, "P": 1072, "O": 377}, "rms_displacement_along_one_axis_at_298_K_Å": {"K": 0.13, "Be": 0.084, "P": 0.072, "O": 0.105}, "rms_displacement_along_one_axis_at_0_K_Å": {"K": 0.063, "Be": 0.059, "P": 0.04, "O": 0.06}, "rms_displacement_by_axis_at_298_K_Å": {"K": {"a": 0.116, "b": 0.14, "c": 0.132}, "Be": {"a": 0.087, "b": 0.084, "c": 0.08}, "P": {"a": 0.075, "b": 0.071, "c": 0.069}, "O": {"a": 0.111, "b": 0.112, "c": 0.092}}}, "structure": {"cell": {"a": 8.342, "b": 8.503, "c": 4.93}, "sites": [["K", "4a", 0.0019, 0.2133, 0], ["Be", "4a", 0.1836, 0.4113, 0.5112], ["P", "4a", 0.191, 0.5813, 0.0126], ["O", "4a", 0.009, 0.5914, 0.0126], ["O", "4a", 0.241, 0.2388, 0.6096], ["O", "4a", 0.2474, 0.043, 0.2255], ["O", "4a", 0.2486, 0.4513, 0.2085]], "relaxed_in": "r²SCAN", "starting_structure": "a measured one from the Crystallography Open Database"}, "ground_state": {"method": "r²SCAN", "program": "dft", "energy_above_hull_meV_per_atom": 0, "magnetic_order": "none"}, "notes_on_the_results": {"notes": ["The zone's boundary is listed only where a wave doubles the cell. The softest mode there has 50% of its kinetic energy on O, 30% on K and 17% on P."]}, "run_times": {"this_property": ["r²SCAN single point (28 atoms, 32 k-points): 24 s on 4 vCPUs (AMD EPYC).", "r²SCAN single point, 189 runs: from 5 s (28 atoms, 32 k-points) to 20 s (56 atoms, 16 k-points) on 16 vCPUs (AMD EPYC), summing to 41 min.", "r²SCAN DFPT permittivity and Born charges with their ground state (28 atoms, 24 k-points, further k-points of its own for the field's response): 17 s on 16 vCPUs (AMD EPYC).", "phonopy, phonon spectrum and thermal properties from given force constants (28 atoms): 5 s on 4 vCPUs (AMD EPYC).", "phonopy, phonon density of states from given force constants (28 atoms): 3 s on 4 vCPUs (AMD EPYC).", "phonopy, phonon dispersion from given force constants (28 atoms): 2 s on 4 vCPUs (AMD EPYC).", "Together these used 11 vCPU-hours."]}}